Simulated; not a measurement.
{"formula": "TiNi2Al5", "space_group": "I4/mmm", "property": "relaxed structure and formation energy", "method": {"name": "r²SCAN", "program": "dft", "known_error": "On alloys and other crystals with few anions or none in our tests, it missed measured formation enthalpies by 0.05 eV per atom and volumes by 1.5% on average. Its competing phases and elements may have used any of our builds. Put on one zero, their energies agreed within 0.13 meV per atom in nine of ten, but about one magnetic run in fifty ended in another state."}, "notes": ["A learned potential took the relaxation's first steps, and DFT finished it. No distortion of lower symmetry was looked for, except any that an order of spins or orbitals brings, so the crystal may be unstable against one.", "The hull is built from a list of measured and predicted phases of these elements, in the same method. Most of those were relaxed by a learned potential and then loosely by DFT, which in a few left the potential's cell as it was.", "In our tests the cohesive energies of 22 transition metals missed by 0.4 eV per atom on average, and a compound carries its elements' errors in proportion.", "The states at the Fermi level are averaged over about 0.1 eV.", "A label such as Al1 counts that element's sites, in the structure's order.", "The formation energy is relative to ω-Ti (lower in r²SCAN than its usual form), ferromagnetic fcc Ni and fcc Al.", "Our list of phases has no other structure of this formula, so none was compared."], "structure": {"cell": {"a": 3.918, "c": 14.243}, "sites": [["Ti", "2a", 0, 0, 0], ["Ni", "4e", 0, 0, 0.2416], ["Al", "2b", 0, 0, 0.5], ["Al", "8g", 0, 0.5, 0.1437]], "relaxed_in": "r²SCAN", "before_relaxation": {"source": "a calculated one, made by putting other elements into a structure from the Materials Project or the Crystallography Open Database and relaxing it with the learned potential PET-OMat", "space_group": "I4/mmm", "cell": {"a": 3.943, "c": 14.309}, "sites": [["Ti", "2a", 0, 0, 0], ["Ni", "4e", 0, 0, 0.2425], ["Al", "2b", 0, 0, 0.5], ["Al", "8g", 0, 0.5, 0.1434]]}}, "values": {"formation_energy_eV_per_atom": -0.574, "energy_above_hull_meV_per_atom": 4, "cohesive_energy_eV_per_atom": 4.57, "band_gap_eV": 0.0, "states_at_fermi_level_per_eV_per_atom": 0.29, "unenhanced_sommerfeld_coefficient_mJ_per_K2_per_mol_of_atoms": 0.68, "density_g_per_cm3": 4.56, "volume_Å3_per_atom": 13.67, "magnetic_order": "none", "dimensions_of_bonding": 3, "is_polar": false, "nearest_neighbours_Å": {"Ni–Al": 2.4, "Ti–Al": 2.77}, "neighbours": {"Ti": "12 Al (4 at 2.77 and 8 at 2.83 Å) [cuboctahedron]", "Ni": "8 Al (4 at 2.40 and 4 at 2.55 Å) and 4 Ni at 2.78 Å [distorted cuboctahedron]", "Al1": "4 Ti at 2.77 Å and 8 Al at 2.83 Å [cuboctahedron]", "Al2": "4 Ni (2 at 2.40 and 2 at 2.55 Å), 6 Al (4 at 2.77 and 2 at 2.83 Å) and 2 Ti at 2.83 Å"}, "shortest_distances_of_other_pairs_Å": {"Ti–Ni": 3.44, "Ti–Ti": 3.92}, "lowest_mixture_of_other_formulas": [{"formula": "Ni2Al3", "space_group": "P-3m1", "share_of_atoms": 0.45, "formation_energy_eV_per_atom": -0.64, "structure_is_from": "the Materials Project"}, {"formula": "Ti6Ni7Al16", "space_group": "Fm-3m", "share_of_atoms": 0.29, "formation_energy_eV_per_atom": -0.604, "structure_is_from": "the Materials Project"}, {"formula": "TiAl3", "space_group": "I4/mmm", "share_of_atoms": 0.26, "formation_energy_eV_per_atom": -0.44}], "energy_above_that_mixture_meV_per_atom": 4}, "notes_on_the_results": {"notes": ["The relaxed crystal is itself among the listed phases, one built by analogy.", "No lower state came from starting with parallel or opposed spins."]}, "run_times": {"relaxation_and_ground_state": ["The learned potential PET-OMat, first guess at the structure, which DFT may not use (8 atoms): 8 s on 4 vCPUs (AMD EPYC).", "r²SCAN single point, 9 runs: from 5 s (8 atoms, 392 k-points, light settings) to 14 s (16 atoms, 196 k-points, spin-polarised, light settings) on 4 vCPUs (AMD EPYC), summing to 70 s.", "r²SCAN single point, 2 runs (16 atoms, spin-polarised, light settings): 12 s (200 k-points) and 16 s (288 k-points) on 16 vCPUs (AMD EPYC).", "r²SCAN relaxation (8 atoms, 400 k-points, 5 steps): 13 s on 4 vCPUs (AMD EPYC).", "r²SCAN single point with band energies (8 atoms, 400 k-points, bands at 184 k-points): 11 s on 4 vCPUs (AMD EPYC).", "Together these used 14 vCPU-minutes."]}}